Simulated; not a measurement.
{"formula": "Hf3Ni4Bi4", "space_group": "I-42m", "property": "point defect", "of": {"defect": "O on Bi's site", "site": ["Bi", "4c", 0, 0.5, 0]}, "method": {"name": "HSE06 supercell at one k-point, with the atoms held where r²SCAN left them after a search in PBEsol, and corrected for its size", "program": "VASP 6.6.1, with our DFT code for the band gap and the permittivities, our DFT code for the step to the valence-band top, and pydefect 0.10.1 for the correction", "known_error": "Twenty donors' levels were 0.13 eV from measured ones on average, but the eight deeper than 0.1 eV were 0.3 off and the worst 1.2. Any check of this hybrid's levels against measurement, here or in the notes, used r²SCAN's step from the supercell's highest filled level to the valence-band top. None was repeated with the hybrid's own step, which is used here. That step is calculated in our DFT code, and is taken to be the same in VASP."}, "notes": ["Only the nearest neighbours are listed, so longer bonds may be left out.", "The remaining notes are on the crystal's structure and ground state.", "Without spin–orbit coupling, the gap in r²SCAN of a compound of Pb, Bi or Po can be far wider than the real one, as it is in PbTe and Bi₂Te₃."], "structure": {"cell": {"a": 6.18, "c": 12.161}, "sites": [["Hf", "2a", 0, 0, 0], ["Hf", "4d", 0, 0.5, 0.25], ["Ni", "8i", 0.2339, 0.2339, 0.1305], ["Bi", "4c", 0, 0.5, 0], ["Bi", "4e", 0, 0, 0.2686]], "relaxed_in": "r²SCAN", "starting_structure": "a calculated one from the Open Quantum Materials Database"}, "values": {"host_band_gap_eV": 0.56, "stable_charges": [0, -1], "transition_levels": [{"charges": "0/-1", "above_valence_band_eV": 0.39, "below_conduction_band_eV": 0.17}]}, "ground_state": {"method": "r²SCAN", "program": "our DFT code", "energy_above_hull_meV_per_atom": 0, "magnetic_order": "none"}, "notes_on_the_results": {"notes": ["Charges from +1 to −3 were calculated, in a supercell of 55 atoms whose images lie 11.5 Å apart. There, at one mean-value k-point, away from Γ, VASP relaxed 24 defect structures with PBEsol, and then, with r²SCAN, the best at each charge that the defect held. A relaxation stops, often at its first step in the second functional, once it is predicted to gain under 4 meV more in the first or 8 meV in the second, and that gain is counted. One that runs out of steps may have up to 50 meV left. The size correction (after Kumagai and Oba) uses a static permittivity of 24 to 25 by axis. Of two sites it is on the one that is lowest at a charge of +1, by 0.29 eV in PBEsol. Its other charges were started only there, and on another site its levels may differ.", "VASP then ran HSE06 on four of the defect's structures and on the perfect cell, with the atoms held. Those are the states that were stable in r²SCAN or might become so, and the hybrid hasn't tested any other charge. The valence-band top is the perfect cell's highest level, moved by HSE06's own step from its k-point to the true top, and the gap of 0.6 eV is HSE06's by our DFT code. These values leave out spin–orbit coupling, which hardly changes the ground state's gap. The step from the perfect cell's highest filled level to the valence-band top is 0.47 eV, by two HSE06 runs in our DFT code on r²SCAN's structures: the perfect supercell at its one k-point, and the crystal's own cell on a k-mesh. Having only one k-point shifts that level, usually downwards through the exact exchange, and counting the step from it cancels that error.", "As the Fermi level rises through the gap, the defect's charge goes from 0 to −1. (0/−1) lies 0.39 eV above the valence-band top and 0.17 eV below the conduction-band bottom. No positive state was found to be stable in the gap (though the crossing (+1/0) lies only 0.05 eV inside the valence band).", "Counting from the valence-band top, the study from r²SCAN's energies, in the same gap, has (0/−1) at 0.39 eV.", "At a charge of 0, with one unpaired electron and 49% of the atoms' spin on three Hf, it has 1 Ni at 2.02 Å and 2 Hf at 2.03 Å, where Bi had 4 Ni at 2.70 Å and 4 Hf at 3.04 to 3.09 Å (of which 2 Hf are now 4.17 to 4.31 Å away and 3 Ni are now 2.99 to 4.02 Å away), and lies 1.4 Å off the site. At a charge of −1, it has 2 Hf at 2.01 Å and 1 Ni at 2.04 Å, where Bi had 4 Ni at 2.70 Å and 4 Hf at 3.04 to 3.09 Å (of which 2 Hf are now 4.22 to 4.33 Å away and 3 Ni are now 3.00 to 4.09 Å away), and lies 1.5 Å off the site."]}, "run_times": {"this_property": ["Our DFT code, r²SCAN single point (11 atoms, 36 k-points): 15 s on 4 vCPUs (Intel Xeon).", "Our DFT code, HSE06 single point with band energies (11 atoms, 75 k-points, bands at 8 k-points): 2.6 min on 16 vCPUs (AMD EPYC).", "Our DFT code, r²SCAN single point with band energies (11 atoms, 75 k-points, bands at 4 k-points): 20 s on 4 vCPUs (Intel Xeon).", "Our DFT code, r²SCAN DFPT Γ-point phonons, permittivity and Born charges with their ground state (11 atoms, 5×5×5 k-mesh, 7×7×7 k-mesh for the density and further k-points of its own for the field's response): 3.6 min on 16 vCPUs (Intel Xeon).", "pydefect, finite-size charge corrections, 31 runs: 2 to 3 s each on 4 vCPUs (AMD EPYC), summing to 74 s.", "Our DFT code, HSE06 single point of the perfect supercell for the step to the valence-band top (55 atoms, 1 k-point): 57 s on 16 vCPUs (Intel Xeon).", "Our DFT code, HSE06 single point with band edges for the step to the valence-band top (11 atoms, 100 k-points): 2.0 min on 16 vCPUs (Intel Xeon).", "Its runs, timed or not, include those on the perfect crystal, and the semilocal search for the defect's structures."]}}